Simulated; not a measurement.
{"formula": "Fe2Rh9Cu", "space_group": "P4/mmm", "property": "relaxed structure and formation energy", "method": {"name": "r²SCAN", "program": "dft", "known_error": "On magnetic metals in our tests, it missed measured formation enthalpies by 0.08 eV per atom and volumes by 2% on average. Its competing phases and elements may have used any of our builds. Put on one zero, their energies agreed within 0.13 meV per atom in nine of ten, but about one magnetic run in fifty ended in another state."}, "notes": ["A learned potential took the relaxation's first steps, and DFT finished it. No distortion of lower symmetry was looked for, except any that an order of spins or orbitals brings, so the crystal may be unstable against one.", "The hull is built from a list of measured and predicted phases of these elements, in the same method. Most of those were relaxed by a learned potential and then loosely by DFT, which in a few left the potential's cell as it was.", "In our tests the cohesive energies of 22 transition metals missed by 0.4 eV per atom on average, and a compound carries its elements' errors in proportion.", "The states at the Fermi level are averaged over about 0.1 eV.", "A label such as Rh1 counts that element's sites, in the structure's order.", "The formation energy is relative to ferromagnetic bcc Fe, fcc Rh and fcc Cu.", "Our list of phases has no other structure of this formula, so none was compared.", "r²SCAN puts the magnetic metals Cr, Fe and Co too low in energy beside many of their compounds, so one that has been made can seem unstable, most of all where that element is among its competing phases. In our tests, the formation energies of CoSb, Co₂P, Zr₂Co, HfCo₂, FeGe, FeSi and Cr₃Si lay about 0.1 to 0.2 eV per atom above measured ones, but those of Pt's alloys with Cr or Fe (CrPt₃, FePt, FePt₃ and Fe₃Pt) lay about as far below.", "r²SCAN can give a metal moments that are too large, or that the real one lacks, and can choose the wrong order."], "caution": "Some of these results are doubtful; see the notes after them.", "structure": {"cell": {"a": 3.772, "c": 11.334}, "sites": [["Fe", "2g", 0, 0, 0.3317], ["Rh", "1c", 0.5, 0.5, 0], ["Rh", "2e", 0, 0.5, 0.5], ["Rh", "2h", 0.5, 0.5, 0.3333], ["Rh", "4i", 0, 0.5, 0.1667], ["Cu", "1a", 0, 0, 0]], "relaxed_in": "r²SCAN", "before_relaxation": {"source": "a calculated one from the Alexandria database", "space_group": "P4/mmm", "cell": {"a": 3.816, "c": 11.423}, "sites": [["Fe", "2g", 0, 0, 0.3317], ["Rh", "1c", 0.5, 0.5, 0], ["Rh", "2e", 0, 0.5, 0.5], ["Rh", "2h", 0.5, 0.5, 0.3337], ["Rh", "4i", 0, 0.5, 0.1681], ["Cu", "1a", 0, 0, 0]]}}, "values": {"formation_energy_eV_per_atom": -0.048, "energy_above_hull_meV_per_atom": 44, "cohesive_energy_eV_per_atom": 5.23, "band_gap_eV": 0.0, "states_at_fermi_level_per_eV_per_atom": 0.94, "unenhanced_sommerfeld_coefficient_mJ_per_K2_per_mol_of_atoms": 2.21, "density_g_per_cm3": 11.34, "volume_Å3_per_atom": 13.44, "magnetic_order": "antiferromagnetic", "kind_of_order_is_decided_in_this_method": false, "net_moment_μB_per_formula_unit": 0.0, "dimensions_of_bonding": 3, "is_polar": false, "nearest_neighbours_Å": {"Fe–Rh": 2.66, "Rh–Cu": 2.67, "Rh–Rh": 2.67}, "neighbours": {"Fe": "12 Rh (4 at 2.66, 4 at 2.67 and 4 at 2.68 Å) [cuboctahedron]", "Rh1": "4 Cu at 2.67 Å and 8 Rh at 2.67 Å [cuboctahedron]", "Rh2": "8 Rh at 2.67 Å and 4 Fe at 2.68 Å [cuboctahedron]", "Rh3": "4 Fe at 2.67 Å and 8 Rh at 2.67 Å [cuboctahedron]", "Rh4": "2 Fe at 2.66 Å, 8 Rh at 2.67 Å and 2 Cu at 2.67 Å [cuboctahedron]", "Cu": "12 Rh at 2.67 Å [cuboctahedron]"}, "shortest_distances_of_other_pairs_Å": {"Fe–Cu": 3.76, "Fe–Fe": 3.77, "Cu–Cu": 3.77}, "lowest_mixture_of_other_formulas": [{"formula": "Rh", "share_of_atoms": 0.528}, {"formula": "Fe3Rh4Cu", "space_group": "R-3m", "share_of_atoms": 0.444, "formation_energy_eV_per_atom": -0.207, "structure_is_by_analogy": true}, {"formula": "Cu", "share_of_atoms": 0.028}], "energy_above_that_mixture_meV_per_atom": 44}, "notes_on_the_results": {"notes": ["The magnetic order is undecided, since the lowest states are too close to rank with confidence.", "Relaxing the crystal in its magnetic order failed or led to another order, so its structure is not its own minimum."]}, "run_times": {"relaxation_and_ground_state": ["The learned potential PET-OMat, first guess at the structure, which DFT may not use (12 atoms): 11 s on 4 vCPUs (AMD EPYC).", "r²SCAN single point, 6 runs (12 atoms): from 13 s (64 k-points, spin-polarised) to 32 s (288 k-points, spin-polarised, light settings) on 4 vCPUs (AMD EPYC), summing to 2.4 min.", "r²SCAN single point, 13 runs (spin-polarised): from 12 s (12 atoms, 486 k-points) to 72 s (48 atoms, 96 k-points, light settings) on 16 vCPUs, summing to 5.8 min.", "r²SCAN relaxation, 4 runs (12 atoms, spin-polarised): from 17 s (486 k-points, 4 steps) to 28 s (588 k-points, 4 steps) on 16 vCPUs (AMD EPYC), summing to 90 s.", "r²SCAN relaxation, 2 runs (12 atoms, spin-polarised): 5.8 min (256 k-points, 5 steps) and 8.4 min (588 k-points, 4 steps) on 16 vCPUs (AMD EPYC).", "r²SCAN single point, 2 runs (12 atoms, spin-polarised): 3.3 min (486 k-points) and 3.3 min (588 k-points) on 16 vCPUs (AMD EPYC).", "r²SCAN single point with band energies (12 atoms, 486 k-points, bands at 126 k-points, spin-polarised): 38 s on 16 vCPUs (AMD EPYC).", "Together these used 7.9 vCPU-hours."]}}